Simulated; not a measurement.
{"formula": "EuMn2O8", "space_group": "P-3m1", "property": "one free layer's structure and bands, and the energy to peel it off the crystal", "method": {"name": "r²SCAN+rVV10", "program": "dft", "known_error": "Layers with moments or a Hubbard U are all but untested against measurement, and in our tests of r²SCAN+rVV10 on others its exfoliation energies lay within the wide scatter of measurements for three crystals and 35% under the one measurement for a fourth, and of gapless layers only graphene has been compared, whose work function it put 0.3 eV too low."}, "notes": ["The layer's values leave out spin–orbit coupling.", "The free layer keeps the order of spins that it has within the crystal, and no other was tried.", "Without a Hubbard U, r²SCAN can turn an insulating oxide or halide with moments into a metal, so the real layer may have a gap.", "With f moments and little or no gap, the free layer can settle with other f orbitals filled than the crystal has, which isn't checked directly, and which probably made an exfoliation energy about 75% too large in one test.", "The shortest contact between the crystal's layers is O–O.", "The layer was relaxed with about 14 Å of vacuum between its images, keeping its symmetry, and wasn't tested for distortions or unstable vibrations. Its cell is converged to about 0.3% by its stress, with any steps made between relaxations in fixed cells.", "The space group and the ground state are the bulk crystal's, as are the sizes of the errors in the later notes, though their warnings about the method hold for the layer too.", "The remaining notes are on the crystal's structure and ground state.", "r²SCAN can make the volume of a compound of divalent Eu 5% too small. It also binds trivalent Eu too weakly, by about 0.6 eV for each Eu atom beyond its usual error, in our test against measurement."], "caution": "The crystal's structure or ground state is in some doubt; see the notes after the results.", "values": {"exfoliation_energy_meV_per_Å2": 28.2, "exfoliation_energy_meV_per_atom": 81, "layer_band_gap_eV": 0.0, "layer_gap_of_one_spin_eV": 2.53, "layer_work_function_eV": 6.74, "layer_magnetic_order": "ferromagnetic", "layer_net_moment_μB_per_formula_unit": 7.0, "layer_thickness_between_outermost_nuclei_Å": 6.8, "layer_strain_when_freed_percent": -0.9, "layer_spacing_in_the_crystal_Å": 4.9, "shortest_contact_between_layers_Å": 3.03}, "structure": {"free_layer": {"layer_group_in_its_standard_setting": "p-3m1", "cell": {"a": 5.978, "b": 5.978, "gamma": 120.0}, "columns": ["element", "x", "y", "height_Å", "moment_within_its_sphere_μB"], "atoms": [["Eu", 0.0, 0.0, 0.0, 6.21], ["Mn", 0.3333, 0.6667, -1.844, 0.27], ["Mn", 0.6667, 0.3333, 1.844, 0.27], ["O", 0.3333, 0.6667, -3.401, 0.01], ["O", 0.1859, 0.3719, -1.3, -0.02], ["O", 0.1859, 0.8141, -1.3, -0.02], ["O", 0.6281, 0.8141, -1.3, -0.02], ["O", 0.3719, 0.1859, 1.3, -0.02], ["O", 0.8141, 0.1859, 1.3, -0.02], ["O", 0.8141, 0.6281, 1.3, -0.02], ["O", 0.6667, 0.3333, 3.401, 0.01]], "relaxed_in": "r²SCAN+rVV10"}, "bulk_crystal": {"cell": {"a": 6.033, "c": 4.902}, "sites": [["Eu", "1a", 0, 0, 0], ["Mn", "2d", "1/3", "2/3", 0.3671], ["O", "2d", "1/3", "2/3", 0.688], ["O", "6i", 0.1869, 0.8131, 0.2611]], "relaxed_in": "r²SCAN+rVV10", "starting_structure": "a guess, made by putting other elements into another crystal's structure, and relaxing or resizing it with learned potentials"}}, "ground_state": {"method": "r²SCAN+rVV10", "program": "dft", "energy_above_hull_meV_per_atom": 207, "magnetic_order": "ferromagnetic"}, "notes_on_the_results": {"notes": ["The layer is a half-metal, whose Fermi level lies in the gap of one spin.", "The remaining notes are on the crystal's structure and ground state.", "The crystal's relaxation moved far from the starting structure.", "Its Eu has a moment of about 6 μB, which marks it as trivalent, or nearly so. The real trivalent ion has no moment in its ground state, since its orbital moment, which is left out here, cancels its spin. r²SCAN+rVV10 also puts its one empty majority-spin 4f level at or just above the Fermi level, which closes any real gap or makes it far too narrow.", "r²SCAN puts europium's filled 4f states too high, which often closes a gap, and then makes its magnetic order unreliable. In that functional the crystal's electrons nearly fill whole bands, so the real one may well be a semiconductor.", "r²SCAN+rVV10 can choose the wrong magnetic order in a metal."]}, "run_times": {"this_property": ["r²SCAN+rVV10 single point, 4 runs (11 atoms, spin-polarised): from 13 s (100 k-points, cell with vacuum) to 50 s (1,134 k-points) on 16 vCPUs (AMD EPYC), summing to 96 s.", "r²SCAN+rVV10 relaxation in a fixed cell, 3 runs (11 atoms, 81 k-points, spin-polarised, cell with vacuum, 6 steps): 17 to 19 s each on 16 vCPUs, summing to 55 s.", "r²SCAN+rVV10 single point with band energies, 2 runs (11 atoms, 100 k-points, spin-polarised, cell with vacuum): 17 s (bands at 33 k-points) and 25 s (bands at 60 k-points) on 16 vCPUs (AMD EPYC).", "Together these used 51 vCPU-minutes."]}}